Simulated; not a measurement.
{"formula": "LaPd3Au2", "space_group": "P6/mmm", "property": "optical response and colour of a metal", "method": {"name": "r²SCAN", "program": "dft", "known_error": "In our tests on 21 metals, its reflectance near 633 nm missed the measured one by 4 percentage points in the median, but by 19 to 28 in copper, TiN and AuAl₂, and in an earlier test by 38 in VN."}, "notes": ["The spectrum is that of independent particles, without local fields or spin–orbit coupling. The free electrons' damping isn't calculated, but taken as 0.1 eV. The transitions between bands are smeared by 0.1 eV, and their lifetimes, which would smooth peaks and dips, are left out.", "A reflectance is a flat surface's at normal incidence, and the colour is that of its mirror reflection in daylight. They and ε are means over polarisations. The film is free-standing and has that mean ε, and the sunlight is AM1.5G. The sphere is far smaller than the wavelength, and a value for a range is a mean over photon energy.", "r²SCAN puts the filled d bands of Au too high, so any transitions from them begin too low, in a true metal by some tenths of an eV. r²SCAN misplaces the f levels of La, so the transitions from or to them are unreliable.", "The lowest plasmon is taken as the first energy at which ε₁ rises through zero with an ε₂ under 2, or under 5 if that zero is sharp. The strongest peak of energy loss can lie far higher."], "structure": {"cell": {"a": 5.497, "c": 4.465}, "sites": [["La", "1a", 0, 0, 0], ["Pd", "3g", 0.5, 0, 0.5], ["Au", "2c", "1/3", "2/3", 0]], "relaxed_in": "r²SCAN", "starting_structure": "a calculated one from the Alexandria database"}, "values": {"unscreened_plasma_energy_of_free_electrons_eV": 4.22, "least_unscreened_plasma_energy_over_polarisations_eV": 3.14, "polarisation_of_plasmon_and_onset": "along c", "lowest_plasmon_eV": 7.79, "interband_onset_eV": null, "reflectance_percent": {"450 nm": 55, "550 nm": 57, "633 nm": 59, "650 nm": 59}, "permittivity_at_633_nm": {"ε1": -1.9, "ε2": 21}, "interband_ε2": {"0.5 eV": 29, "0.75 eV": 27, "1 eV": 28, "1.25 eV": 32, "1.5 eV": 31, "2 eV": 20, "3 eV": 10, "5 eV": 6.1}, "plasmonic_quality_−ε1/ε2_at_633_nm": 0.09, "colour_CIELAB": {"L*": 81, "a*": -1, "b*": 3, "C*": 3}, "sunlight_absorbed_by_an_opaque_piece_percent": 41, "daylight_through_a_10_nm_film_percent": 24, "width_of_hyperbolic_range_eV": 0.0, "absorption_of_a_small_sphere_in_water_um2_per_um3": {"400 to 700 nm": 18, "700 to 1350 nm": 4.0}, "mean_interband_ε2_from_800_to_2500_nm": 29}, "ground_state": {"method": "r²SCAN", "program": "dft", "energy_above_hull_meV_per_atom": 14, "magnetic_order": "none"}, "notes_on_the_results": {"notes": ["The free electrons' plasma energy is 4.22 eV (3.1 across c and 5.8 along c). The plasmon is given for light polarised along c, where the crystal conducts best. That polarisation's ε₁ first rises through zero at 7.04 eV, but with an ε₂ of 2.1 that is too damped to count as a plasmon. With such a loss a zero counts only if its width is under a fifth of its energy, and this one's width is 2.18 eV. The lowest zero that is sharp, or has little loss, is the plasmon at 7.79 eV. By axis, the lowest plasmons are: none under 8 eV (a zero at 0.56 eV is too damped) across c and 7.79 eV (a zero at 7.04 eV is too damped) along c.", "Up to 8 eV, the mean ε₂ of the transitions between bands has a local peak of 33 at 1.4 eV. For light polarised along c, the ε₂ of the transitions between bands is already over 1 at 0.3 eV, the lowest energy that is looked at, so no onset is given. A clear window, in which it stays under 1 just above the plasmon, is looked for only where the plasmon lies under 5 eV.", "At 633 nm, by axis, ε is 4.4 + 23i across c and −15 + 16i along c. Depending on the polarisation, it reflects 53% across c and 72% along c, a contrast of 19 points.", "The absorption of a small sphere of it in water has no strong, clear peak between 0.5 and 5 eV, but rises to 86 μm² per μm³ by 5 eV. The sphere's plasmon needs ε₁ near −3.5 and a small ε₂.", "From 0.56 eV to 2.34 eV, ε₁ is negative for one polarisation and positive for another, and that is the widest of several such stretches. But to count as hyperbolic it has to be larger in size than ε₂ in both, and no such range is 0.05 eV wide. Within that stretch it comes nearest at 0.76 eV, where ε is 13 + 19i across c and −38 + 56i along c."]}, "run_times": {"this_property": ["r²SCAN single point with independent-particle optics (6 atoms, 640 k-points, 62 empty bands): 23 min on 4 vCPUs (AMD EPYC)."]}}